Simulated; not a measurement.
{"formula": "Mg2SbN", "space_group": "P6_3/mmc", "property": "Bader charges", "method": {"name": "r²SCAN, with Bader's analysis of the density", "program": "our DFT code", "known_error": "In our tests on over 100 crystals, our DFT code's and VASP's mean charges of an element differed by 0.01 e in the median, and by about 0.3 e at most, in perchlorates, where our DFT code's match a calculation with all the electrons."}, "notes": ["A Bader charge is not an oxidation state: in a salt it's usually smaller, and in an alloy it also counts how the atoms share the space.", "Our own script averages the atoms' charges, and gives any maximum of the density on a bond between two like atoms of a non-metal or metalloid to those atoms.", "Electrons between the atoms, as in an electride, count as an atom's unless the density has a maximum there.", "The values leave out spin–orbit coupling."], "values": {"mean_charges_e": {"Mg": 1.67, "Sb": -0.85, "N": -2.49}, "mean_basin_volumes_Å3": {"Mg": 5.6, "Sb": 34.8, "N": 20.7}}, "structure": {"cell": {"a": 3.248, "c": 14.603}, "sites": [["Mg", "4f", "1/3", "2/3", 0.5692], ["Sb", "2c", "1/3", "2/3", 0.25], ["N", "2a", 0, 0, 0]], "relaxed_in": "r²SCAN", "starting_structure": "a calculated one, made by putting other elements into a structure from the Materials Project or the Crystallography Open Database and relaxing it with the learned potential PET-OMat"}, "ground_state": {"method": "r²SCAN", "program": "our DFT code", "energy_above_hull_meV_per_atom": 33, "magnetic_order": "none"}, "run_times": {"this_property": ["Our DFT code, r²SCAN single point with Bader charges (8 atoms, 900 k-points): 14 s on 4 vCPUs (AMD EPYC)."]}}